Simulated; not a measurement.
{"formula": "TeSe5", "space_group": "C2", "property": "self-trapping of a carrier as a small polaron", "of": {"carrier": "hole"}, "method": {"name": "r²SCAN+rVV10 supercell at one k-point, searched from several distortions in PBEsol, with the carrier's self-interaction avoided by taking its energy from an orbital of the distorted, neutral cell and its forces from a run with a twentieth of it", "program": "VASP 6.6.1, with our DFT code for the permittivities", "known_error": "In 34 cases in oxides and halides, of which only three were free holes, it agreed with measurement on whether a carrier traps itself."}, "notes": ["The values leave out spin–orbit coupling.", "The remaining notes are on the crystal's structure and ground state.", "Without spin–orbit coupling, a narrow gap in r²SCAN+rVV10 of a compound of Sb, Te, Hg or Tl can be too wide as well as too narrow."], "values": {"trapping_energy_eV": 0.0}, "structure": {"cell": {"a": 7.542, "b": 4.278, "c": 10.382, "beta": 90.66}, "sites": [["Te", "2a", 0, 0, 0], ["Se", "2b", 0, 0.9516, 0.5], ["Se", "4c", 0.1146, 0.6126, 0.3391], ["Se", "4c", 0.1149, 0.6164, 0.824]], "relaxed_in": "r²SCAN+rVV10", "starting_structure": "a calculated one, made by putting other elements into a structure from the Materials Project or the Crystallography Open Database and relaxing it with the learned potential PET-OMat"}, "ground_state": {"method": "r²SCAN+rVV10", "program": "our DFT code", "energy_above_hull_meV_per_atom": 1, "magnetic_order": "none"}, "notes_on_the_results": {"notes": ["The supercell has 48 atoms, and its images lie 11.4 Å apart. In that cell, at one mean-value k-point, away from Γ, VASP relaxed eight starting distortions with PBEsol, in which none bound the hole, and then the likeliest of them with r²SCAN+rVV10. In r²SCAN+rVV10, at that k-point, the undistorted cell's highest filled orbital is 90% on Se and 10% on Te, counting only what lies within spheres about the atoms.", "No self-trapped hole was found. From the likeliest starting structure it spread too far to count as localised in both functionals, even when the forces that it exerts on the atoms were artificially increased. So the trapping energy is given as 0. A large polaron, wider than the cell, isn't ruled out.", "A starting distortion around a single atom was calculated for Se, and for no other element. A lower state may have been missed, since the starting structures covered three of the five sites of Se and not the site of Te.", "The remaining notes are on the crystal's structure and ground state.", "The crystal's relaxation began in space group P1 with 6 atoms in the primitive cell, and ended within 0.03 Å of the higher symmetry of space group C2."]}, "run_times": {"this_property": ["Our DFT code, r²SCAN single point, 2 runs (6 atoms): 14 s (60 k-points) and 28 s (252 k-points) on 4 vCPUs (Intel Xeon).", "Our DFT code, r²SCAN single point with band energies, 4 runs (6 atoms, 60 k-points): from 8 s (bands at 15 k-points) to 53 s (bands at 166 k-points) on 4 vCPUs, summing to 93 s.", "Our DFT code, r²SCAN DFPT Γ-point phonons, permittivity and Born charges with their ground state (6 atoms, 168 k-points, 1,014-point k-mesh for the density and further k-points of its own for the field's response): 5.0 min on 16 vCPUs (Intel Xeon)."]}}